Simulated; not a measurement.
{"formula": "Li2ZnGeO4", "space_group": "Pmn2_1", "property": "band gap", "method": {"name": "HSE06, without phonons or spin–orbit coupling, but for the values that name the coupling", "program": "dft"}, "structure": {"cell": {"a": 6.229, "b": 5.466, "c": 5.024}, "sites": [["Li", "4b", 0.2491, 0.1663, 0], ["Zn", "2a", 0, 0.3329, 0.4984], ["Ge", "2a", 0, 0.6701, 0.9941], ["O", "2a", 0, 0.3643, 0.1062], ["O", "2a", 0, 0.6699, 0.6437], ["O", "4b", 0.2307, 0.8248, 0.1091]], "relaxed_in": "r²SCAN", "starting_structure": "a calculated one from the Materials Cloud three-dimensional crystals database, as copied in the data set Massive Atomic Diversity"}, "values": {"band_gap_eV": 5.04, "gap_type": "direct", "valence_top_at": "Γ", "conduction_bottom_at": "Γ", "least_direct_gap_eV": 5.04, "band_gap_with_spin_orbit_eV": 5.04}, "ground_state": {"method": "r²SCAN", "program": "dft", "energy_above_hull_meV_per_atom": 0, "band_gap_eV": 3.83, "magnetic_order": "none"}, "notes_on_the_results": {"notes": ["Spin–orbit coupling doesn't change the gap in r²SCAN on this structure, and so is taken not to change HSE06's."], "on_the_method": {"known_error": "In our tests on crystals other than halides to which it gave 4 to 6 eV, HSE06 missed 14 measured band gaps by 0.4 eV on average, nearly always too narrow, and 28 edges of absorption by as much, either way."}}, "run_times": {"this_property": ["HSE06 single point with band energies (16 atoms, 36 k-points, bands at 7 k-points): 22 s on 16 vCPUs (AMD EPYC).", "r²SCAN+SOC single point with band energies (16 atoms, 54 k-points, with a search for the band edges over many further k-points): 32 s on 16 vCPUs (AMD EPYC).", "Together these used 14 vCPU-minutes.", "Of these, the runs added for a study of the band edges with spin–orbit coupling (methods run: r²SCAN+SOC) used 8.5 vCPU-minutes.", "A calculation may also rest on runs that weren't added for it."]}}